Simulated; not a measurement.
{"formula": "Tl2S", "space_group": "R3", "property": "the gap in a hybrid made for molecules, with unscreened exchange at long range", "method": {"name": "a long-range corrected hybrid, starting from the crystal as relaxed in r²SCAN+rVV10", "program": "dft", "settings": {"hybrid": "LC-wPBE"}, "run_in": "LC-ωPBE", "as_run": ["The DFT code calculated the crystal as relaxed in r²SCAN+rVV10, with no atom moved, in LC-ωPBE, which has no exact exchange at short range and 100% at long range, on PBE."], "in_general": "CAM-B3LYP (Yanai et al., 2004) and LC-ωPBE (Vydrov and Scuseria, 2006) lack a crystal's screening. Spin–orbit coupling and zero-point motion are left out. Allowing for those, in our tests CAM-B3LYP's gaps were 1 to 3 eV too wide in semiconductors and main-group oxides, and LC-ωPBE's 4 to 5, reaching 5 and 7 with partly filled d shells. CAM-B3LYP was within about 1 eV in alkali halides and alkaline-earth fluorides. The DFT code gives the levels and the moments. Our own scripts find the band edges, taking levels between the k-mesh's points from a like hybrid of shorter range.", "caveats": ["Spin–orbit coupling, which is left out, may narrow this gap. In our tests on 202 insulators with thallium, pooled over methods from PBE and r²SCAN to hybrids and G₀W₀, it took 0.15 eV off the gap in the median, and up to 1.0."]}, "notes": ["The DFT code calculated the crystal as relaxed in r²SCAN+rVV10, with no atom moved, in LC-ωPBE, which has no exact exchange at short range and 100% at long range, on PBE."], "structure": {"cell": {"a": 12.185, "c": 18.175}, "sites": [["Tl", "9b", 0.0758, 0.8754, 0], ["Tl", "9b", 0.0918, 0.5611, 0.9788], ["Tl", "9b", 0.0926, 0.5666, 0.3093], ["Tl", "9b", 0.197, 0.4231, 0.8488], ["Tl", "9b", 0.202, 0.0775, 0.8268], ["Tl", "9b", 0.2041, 0.0809, 0.4933], ["S", "3a", 0, 0, 0.1147], ["S", "3a", 0, 0, 0.3818], ["S", "3a", 0, 0, 0.7142], ["S", "9b", 0.0021, 0.6601, 0.1021], ["S", "9b", 0.0074, 0.3413, 0.7239]], "relaxed_in": "r²SCAN+rVV10", "starting_structure": "a measured one from the Crystallography Open Database"}, "values": {"band_gap_by_LC-ωPBE_in_eV": 5.01}, "notes_on_the_results": {"notes": ["Band gap (LC-ωPBE): 5.01 eV, indirect, from Γ to a point near k = (0.15, 0.26, 0.78). The least direct gap is 5.21 eV, at Γ. Spin–orbit coupling, which is left out, may narrow this gap. In our tests on 202 insulators with thallium, pooled over methods from PBE and r²SCAN to hybrids and G₀W₀, it took 0.15 eV off the gap in the median, and up to 1.0. r²SCAN+rVV10's own gap is 1.16 eV, and its least direct gap is 1.29 eV. Here k is in the reciprocal axes of the conventional cell."]}, "run_times": {"this_calculation": ["LC-ωPBE single point (27 atoms, 3×3×3 k-mesh): 1.9 min on 32 vCPUs (AMD EPYC).", "The DFT code, double-range-separated hybrid single point with band energies (27 atoms, 3×3×3 k-mesh, bands at 4 k-points): 3.9 min on 32 vCPUs (AMD EPYC).", "Together these used 3.0 vCPU-hours."]}}